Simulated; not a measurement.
{"formula": "C4H12AlN", "space_group": "P2_1/c", "property": "effective masses", "method": {"name": "r²SCAN+rVV10 without spin–orbit coupling or phonons, as the bare bands' conductivity masses, averaged over each edge's carriers at 300 K", "program": "The DFT code and BoltzTraP2 26.3.1", "known_error": "We have no test on crystals of molecules, whose masses depend strongly on the functional, and whose real carriers often hop as small polarons."}, "notes": ["A carrier's mass is the harmonic mean over directions.", "The distance to the next band is the least at one k-point, among the states within 0.1 eV of the edge.", "Values are capped at 50 mₑ. A heavier mass is only rough, and the interpolation's noise can make it far too light.", "Coordinates of k are in the reciprocal axes of the conventional cell.", "The remaining notes are on the crystal's structure and ground state.", "In a crystal of molecules, the gap in r²SCAN+rVV10 was typically 35 to 45% narrower than by G₀W₀ in our tests."], "caution": "Some of these results are doubtful; see the notes after them.", "structure": {"cell": {"a": 7.145, "b": 12.754, "c": 6.946, "beta": 86.08}, "sites": [["N", "4e", 0.134, 0.0052, 0.1347], ["H", "4e", 0.0405, 0.6301, 0.7839], ["H", "4e", 0.0998, 0.6871, 0.415], ["H", "4e", 0.1373, 0.1877, 0.3518], ["H", "4e", 0.1247, 0.5322, 0.9334], ["H", "4e", 0.266, 0.5152, 0.2283], ["H", "4e", 0.2556, 0.1408, 0.0116], ["H", "4e", 0.3395, 0.6835, 0.9057], ["H", "4e", 0.3779, 0.2163, 0.3005], ["H", "4e", 0.3119, 0.1056, 0.4413], ["H", "4e", 0.369, 0.6674, 0.653], ["H", "4e", 0.4188, 0.0547, 0.1036], ["H", "4e", 0.4549, 0.571, 0.8086], ["Al", "4e", 0.1167, 0.5636, 0.3851], ["C", "4e", 0.1513, 0.5715, 0.7944], ["C", "4e", 0.2756, 0.1528, 0.3181], ["C", "4e", 0.2792, 0.0891, 0.1332], ["C", "4e", 0.3404, 0.6258, 0.7897]], "relaxed_in": "r²SCAN+rVV10", "starting_structure": "a measured one from the Crystallography Open Database"}, "values": {"electron_mass_mₑ": 2.4, "electron_masses_by_direction_mₑ": {"at 20° from [10−1]": 1.7, "at 22° from [101]": 2.1, "along b": 5.9}, "electron_density_of_states_mass_mₑ": 4.4, "effective_density_of_conduction_states_at_300_K_per_cm3": 2.3e+20, "conduction_bottom_at": "near k = (0.29, 0, 0.32)", "distance_to_the_next_conduction_band_eV": 0.0, "hole_mass_mₑ": 2.4, "hole_masses_by_direction_mₑ": {"normal to the ab plane": 1.3, "along a": 2.2, "along b": "over 50"}, "hole_density_of_states_mass_mₑ": 4.7, "effective_density_of_valence_states_at_300_K_per_cm3": 2.5e+20, "valence_top_at": "zone-boundary point k = (0, 0.5, 0)", "distance_to_the_next_valence_band_eV": 0.0}, "ground_state": {"method": "r²SCAN+rVV10", "program": "dft", "energy_above_hull_meV_per_atom": 216, "magnetic_order": "none"}, "notes_on_the_results": {"notes": ["Holes, whose edge lies at the zone-boundary point k = (0, 0.5, 0): 1.29 mₑ normal to the ab plane, 2.18 along a and 2000 along b, with a harmonic mean of 2.43. Their density-of-states mass, with all bands and valleys, is 4.67 mₑ. Two bands meet at the edge, to within 5 meV.", "HSE06 puts the valence top at Γ, so the holes' masses may differ from these.", "The remaining notes are on the crystal's structure and ground state.", "Its volume ends 10% smaller than in the measured structure from which it began. The calculation leaves out thermal and zero-point expansion."]}, "run_times": {"this_property": ["r²SCAN+rVV10 single point with band energies, 6 runs (72 atoms, 16 k-points): from 8 s (bands at 2 k-points) to 37 s (bands at 320 k-points) on 16 vCPUs (AMD EPYC), summing to 2.4 min.", "BoltzTraP2, band interpolation and Boltzmann transport (72 atoms, 6 bands, 471 irreducible k-points): 5 s on 4 vCPUs (AMD EPYC).", "Together these used 38 vCPU-minutes."]}}